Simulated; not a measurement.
{"formula": "Pb3O2(CO3)", "space_group": "Pnma", "property": "refractive index and optical absorption", "method": {"name": "r²SCAN+rVV10 by independent particles, moved to HSE06's gap, without excitons, local fields, phonons or spin–orbit coupling", "program": "dft", "known_error": "In our tests on 54 crystals with direct gaps over 1.2 eV, it missed the refractive index measured below the gap by 3% on average, while Abbe numbers were about a quarter too high, and absorption near the edge was often only half the measured."}, "notes": ["Local fields, which are strong in a molecule or a molecular ion, would lower the index most along its bonds, and can halve the birefringence, though they hardly changed a carbonate's. If p, d or f levels of Pb form a band edge, spin–orbit coupling mixes them, which can brighten a weak or forbidden transition, though not one that parity forbids, and can shrink the spread between polarisations.", "The onsets share the error of HSE06's gap. In our tests on 56 compounds of Tl, Pb or Bi, HSE06 without spin–orbit coupling missed the measured gap by 0.5 eV on average, and was usually too wide.", "Coordinates of k are in the reciprocal axes of the conventional cell.", "The remaining notes are on the crystal's structure and ground state.", "The gap in r²SCAN+rVV10 is typically 20 to 30% too narrow, by our tests.", "With spin–orbit coupling a gap in r²SCAN+rVV10 is usually too narrow, so it needn't be nearer the real one than the gap without."], "caution": "Some of these results are doubtful; see the notes after them.", "values": {"refractive_index_at_long_wavelengths": 2.18, "electronic_permittivity": 4.77, "refractive_index_at_589_nm": 2.27, "refractive_index_at_589_nm_by_polarisation": {"along a": 2.31, "along b": 2.33, "along c": 2.16}, "birefringence_at_long_wavelengths": 0.144, "birefringence_at_589_nm": 0.174, "abbe_number": 19, "onset_of_direct_absorption_at_1_per_μm_eV": 3.71, "onset_above_band_gap_eV": 0.19, "onset_of_direct_absorption_at_10_per_μm_eV": 4.08, "direct_absorption_at_589_nm_per_μm": 0, "efficiency_of_an_ideal_solar_cell_0.5_μm_thick_by_direct_absorption_percent": 0.5}, "structure": {"cell": {"a": 22.037, "b": 9.07, "c": 5.716}, "sites": [["Pb", "4c", 0.072, 0.25, 0.2079], ["Pb", "4c", 0.1857, 0.25, 0.7056], ["Pb", "8d", 0.0689, 0.5237, 0.709], ["Pb", "8d", 0.1753, 0.5492, 0.2072], ["C", "4c", 0.2949, 0.25, 0.2044], ["C", "4c", 0.4654, 0.25, 0.7327], ["O", "4c", 0.0221, 0.25, 0.7041], ["O", "4c", 0.3546, 0.25, 0.1983], ["O", "8d", 0.0617, 0.626, 0.202], ["O", "8d", 0.1291, 0.0978, 0.9547], ["O", "8d", 0.1288, 0.0984, 0.4579], ["O", "8d", 0.2329, 0.6256, 0.707]], "relaxed_in": "r²SCAN+rVV10", "starting_structure": "a measured one from the Crystallography Open Database"}, "ground_state": {"method": "r²SCAN+rVV10", "program": "dft", "energy_above_hull_meV_per_atom": 9, "magnetic_order": "none"}, "notes_on_the_results": {"notes": ["Every transition is moved up by 0.63 eV, which makes the least direct gap 3.57 eV, as in HSE06. The band gap in HSE06 is 3.52 eV, and without phonons nothing is absorbed between the two.", "The transition across r²SCAN+rVV10's least direct gap, at a point near k = (0, 0, 0.31), is forbidden or nearly so: its Kane energy 2|p|²/m is under 0.01 eV. The first transition at that point whose mean Kane energy is 1 eV or more lies 0.65 eV higher.", "Some polarisation reaches 1 per μm at 3.66 eV, and at 4.07 eV all of them do, a spread of 0.40 eV. By axis, it is first reached at 3.66 eV along a, 3.85 eV along b and 4.07 eV along c.", "Up to 11 eV, the mean ε₂, smoothed by 0.1 eV, has a peak of 6.7 at 6.7 eV.", "Spin–orbit coupling, which is left out, narrows the least direct gap by 0.12 eV, and may move the onsets by as much.", "The remaining notes are on the crystal's structure and ground state.", "The ground state's band edges weren't searched for again with spin–orbit coupling, so its gap with that may be too wide."]}, "run_times": {"this_property": ["HSE06 single point with band energies (72 atoms, 6 k-points, bands at 8 k-points): 85 s on 32 vCPUs (AMD EPYC).", "r²SCAN+rVV10 single point with independent-particle optics (72 atoms, 18 k-points, 537 bands, k·p interpolation between the k-points): 3.0 min on 16 vCPUs (Intel Xeon).", "r²SCAN+rVV10 single point with independent-particle optics (72 atoms, 18 k-points, 1 k-point for the optics, 117 empty bands): 2.0 min on 16 vCPUs (Intel Xeon).", "Together these used 2.1 vCPU-hours."]}}